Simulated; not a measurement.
{"material": "Ccce AuSn₄(010) on Fm-3m ZrN(100)", "family": "joints between two conductors", "design": {"substrate": "ZrN", "film": "AuSn4", "fit": 1}, "method": "One abrupt interface between two stoichiometric slabs in vacuum, at 0 K, with the film strained to the substrate. Indices are on the axes of each space group's standard setting. Each crystal was relaxed beforehand in r²SCAN+rVV10 in VASP. The learned potential PET-MAD ranked its faces and endings, and with D3 chose the arrangement, and but for magnetic metals and some other magnets set the film's thinning and inner displacements and each slab's far face, which DFT holds as they are. r²SCAN+rVV10 in our DFT code (PAW, 480 eV, dipole correction) relaxed up to 6 Å on each side of the interface, and the same atoms of each slab alone, for up to three pairs of endings. The values are those of the pair with the highest work of separation less the cost of its two cuts, which is the potential's less what the bare slabs gain in DFT.", "check_against_measurements": {"summary": "The works were compared with published values for 30 pairs. The 6 pairs of solid elements, whose values rest on estimated surface energies, were 0.27 J/m² off (root mean square), but the 24 of a metal on a carbide, nitride or boride, mostly measured as liquid drops and then raised by 28% (the median by which the solid metals' calculated surface energies exceed their liquids' measured surface tensions), were 1.3 J/m² too high on average, and their differences hardly beat predicting none (1.15 against 1.26 J/m²). The work functions of 41 faces, nearly all of elements, were 0.31 eV off, and 0.11 eV too low on average. Works between other compounds, and the distance, are unchecked. About a fifth of the library was added after this comparison: most of its magnets, ordered alloys and semimetals, every crystal of over 24 atoms, and those with Pr, Nd or a noble gas.", "properties": {"work of separation": {"bar": "missed, with an error in a change of 1.18 J/m², against a bar of 0.45 and 1.44 for predicting no change", "least_change_taken_as_resolved": "1.45 J/m²"}, "contact potential": {"bar": "missed, with an error in a change of 0.41 eV, against a bar of 0.30 and 0.82 for predicting no change", "least_change_taken_as_resolved": "0.45 eV"}}}, "warnings": ["Nothing tests how far the two crystals would react in time, or whether this interface could be grown. Other faces, endings or oxygen contents can give very different values."], "substrate": {"formula": "ZrN", "space_group": "Fm-3m", "lattice_lengths_A": [4.58, 4.58, 4.58], "face": "(100)", "cells_in_the_ending": 1, "outer_planes_before_relaxing": "ZrN, ZrN at 2.3 Å", "on_the_relaxed_bare_face": "each element's outermost atom lies at a depth of 0.0 Å for N and 0.2 Å for Zr", "bare_work_function_eV": 2.17}, "film": {"formula": "AuSn4", "space_group": "Ccce", "lattice_lengths_A": [6.533, 11.803, 6.516], "face": "(010)", "cells_in_the_ending": 1, "outer_planes_before_relaxing": "Au, Sn₄ at 1.5 Å (the cut goes through a plane of Au₂, and leaves it partly filled, with Au)", "on_the_relaxed_bare_face": "each element's outermost atom lies at a depth of 0.0 Å for Au and 0.5 Å for Sn", "note": "The lattice lengths are the unstrained crystal's, and the bare levels the strained film's.", "bare_work_function_eV": 4.34}, "fit": "1 cell of AuSn₄(010) on 4 of ZrN(100), with [100] along [011], in 42.0 Å² and 68 atoms; the film is strained by −0.6% and −0.9% in the plane and +1.0% along its normal", "values": {"work_of_separation_J_per_m2": 1.41, "shortest_distance_across_A": 2.43, "contact_potential_eV": 2.17}, "standard_errors": {}, "definitions": {"work_of_separation_J_per_m2": "The energy to part the interface into two relaxed slabs, with the film still strained.", "shortest_distance_across_A": "The shortest distance between an atom of the substrate and one of the film.", "contact_potential_eV": "The film's work function less the substrate's, on the bare faces that join."}, "search": ["the learned potential PET-MAD, with D3's dispersion, relaxed 32 placings, and has a work of separation of 1.32 J/m² for this one", "ZrN ends, before relaxing and in one cell of its face, in ZrN, ZrN at 2.3 Å", "AuSn₄ ends, before relaxing and in one cell of its face, in Au, Sn₄ at 1.5 Å (the cut goes through a plane of Au₂, and leaves it partly filled, with Au)"], "other_endings": [], "bonding": "shortest distance across 2.43 Å (Au–N, the film's atom first); contacts within 1.17 times their covalent radii and 0.7 Å of both atoms' shortest: Sn–Zr 9.5 per nm² at 3.19–3.22 Å", "structure": {"cell_A": [[6.477, 0.0, 0.0], [0.0, 6.477, 0.0], [0.0, 0.0, 38.4]], "symbols": "Zr N Zr N Zr N Zr N Zr N Zr N Zr N Zr N Zr N Zr N Zr N Zr N Zr N Zr N Zr N Zr N Zr N Zr N Zr N Zr N Zr N Zr N Zr N Zr N Au Sn Sn Sn Sn Sn Sn Sn Sn Au Au Sn Sn Sn Sn Sn Sn Sn Sn Au", "substrate_atoms": 48, "positions_from_the_learned_potential_A": [[1.62, 1.62, 7.47], [0.0, 3.24, 7.27], [6.48, 6.48, 9.66], [1.62, 1.62, 9.62], [1.62, 1.62, 11.93], [3.24, -0.0, 11.93], [0.0, 0.0, 14.22], [1.62, 1.62, 14.22], [1.62, 1.62, 16.51], [0.0, 6.48, 16.61], [0.01, 0.04, 18.86], [1.62, 1.62, 18.75], [1.62, 4.86, 7.47], [0.0, 0.0, 7.27], [6.48, 3.24, 9.66], [1.62, 4.86, 9.62], [1.62, 4.86, 11.93], [3.24, 3.24, 11.93], [-0.0, 3.24, 14.22], [1.62, 4.86, 14.22], [1.62, 4.86, 16.48], [0.0, 3.24, 16.6], [6.44, 3.26, 18.85], [1.62, 4.86, 18.65], [4.86, 1.62, 7.47], [3.24, 3.24, 7.27], [3.24, 6.48, 9.66], [4.86, 1.62, 9.62], [4.86, 1.62, 11.93], [6.48, 6.48, 11.93], [3.24, -0.0, 14.22], [4.86, 1.62, 14.22], [4.86, 1.62, 16.5], [3.24, 6.48, 16.6], [3.27, 6.46, 18.85], [4.86, 1.62, 18.74], [4.86, 4.86, 7.47], [3.24, 0.0, 7.27], [3.24, 3.24, 9.66], [4.86, 4.86, 9.62], [4.86, 4.86, 11.93], [6.48, 3.24, 11.93], [3.24, 3.24, 14.22], [4.86, 4.86, 14.22], [4.86, 4.86, 16.51], [3.24, 3.24, 16.61], [3.23, 3.2, 18.86], [4.86, 4.86, 18.75], [4.87, 1.63, 31.13], [3.02, 3.42, 30.63], [0.24, 6.32, 30.65], [0.19, 3.49, 30.69], [3.07, 6.25, 30.68], [3.8, 2.7, 27.83], [5.94, 0.56, 27.84], [0.55, 3.8, 27.79], [2.71, 5.95, 27.79], [1.63, 1.63, 26.26], [4.86, 4.87, 26.25], [5.95, 2.7, 24.69], [3.79, 0.58, 24.68], [2.71, 3.82, 24.66], [0.54, 5.93, 24.66], [0.38, 2.51, 21.89], [2.87, 0.75, 21.89], [3.95, 3.66, 21.96], [5.79, 6.09, 21.95], [1.63, 4.86, 21.11]], "relaxed_positions_A": [[1.62, 1.62, 7.47], [0.0, 3.24, 7.27], [6.48, 6.48, 9.66], [1.62, 1.62, 9.62], [1.62, 1.62, 11.93], [3.24, 0.0, 11.93], [0.0, 0.0, 14.22], [1.62, 1.62, 14.22], [1.62, 1.62, 16.5], [-0.0, 6.48, 16.6], [-0.0, 0.03, 18.84], [1.62, 1.62, 18.75], [1.62, 4.86, 7.47], [0.0, 0.0, 7.27], [6.48, 3.24, 9.66], [1.62, 4.86, 9.62], [1.62, 4.86, 11.93], [3.24, 3.24, 11.93], [0.0, 3.24, 14.22], [1.62, 4.86, 14.22], [1.62, 4.86, 16.49], [-0.0, 3.24, 16.6], [6.46, 3.25, 18.83], [1.62, 4.86, 18.67], [4.86, 1.62, 7.47], [3.24, 3.24, 7.27], [3.24, 6.48, 9.66], [4.86, 1.62, 9.62], [4.86, 1.62, 11.93], [6.48, 6.48, 11.93], [3.24, 0.0, 14.22], [4.86, 1.62, 14.22], [4.86, 1.62, 16.49], [3.24, 6.48, 16.6], [3.26, 6.47, 18.83], [4.86, 1.62, 18.74], [4.86, 4.86, 7.47], [3.24, 0.0, 7.27], [3.24, 3.24, 9.66], [4.86, 4.86, 9.62], [4.86, 4.86, 11.93], [6.48, 3.24, 11.93], [3.24, 3.24, 14.22], [4.86, 4.86, 14.22], [4.86, 4.86, 16.5], [3.24, 3.24, 16.6], [3.24, 3.21, 18.84], [4.86, 4.86, 18.75], [4.87, 1.63, 31.05], [3.02, 3.41, 30.55], [0.24, 6.32, 30.57], [0.19, 3.49, 30.61], [3.07, 6.25, 30.6], [3.8, 2.7, 27.75], [5.94, 0.55, 27.76], [0.55, 3.79, 27.71], [2.7, 5.95, 27.71], [1.63, 1.63, 26.18], [4.86, 4.87, 26.17], [5.94, 2.68, 24.67], [3.79, 0.58, 24.67], [2.71, 3.81, 24.63], [0.54, 5.92, 24.64], [0.4, 2.5, 21.91], [2.85, 0.76, 21.9], [3.96, 3.64, 21.96], [5.77, 6.1, 21.96], [1.63, 4.87, 21.1]], "largest_force_eV_per_A": 0.012}, "run_times": ["structure search with the learned potential PET-MAD and D3 (68 atoms): 98 s on 16 vCPUs (Intel Xeon).", "r²SCAN+rVV10 relaxation of a slab in our DFT code, 3 runs (20 to 68 atoms): 61 to 229 s each on 16 vCPUs (AMD EPYC, Intel Xeon).", "r²SCAN+rVV10 single point of a slab in our DFT code, 3 runs (20 to 68 atoms): 19 to 148 s each on 16 vCPUs (AMD EPYC, Intel Xeon)."]}